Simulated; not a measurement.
{"formula": "Rb3WH7", "space_group": "Fmm2", "property": "relaxed structure and formation energy", "method": {"name": "r²SCAN", "program": "dft", "known_error": "On compounds other than oxides and halides in our tests, it missed measured formation enthalpies by 0.06 eV per atom and volumes by 1.6% on average. Its competing phases and elements may have used any of our builds. Put on one zero, their energies agreed within 0.13 meV per atom in nine of ten, but about one magnetic run in fifty ended in another state."}, "notes": ["A learned potential took the relaxation's first steps, and DFT finished it. No distortion of lower symmetry was looked for, except any that an order of spins or orbitals brings, so the crystal may be unstable against one.", "The values with spin–orbit coupling rest on a further run, with no atom moved and the spins started along c. All the others leave it out.", "The hull is built from a list of measured and predicted phases of these elements, in the same method. Most of those were relaxed by a learned potential and then loosely by DFT, which in a few left the potential's cell as it was.", "In our tests the cohesive energies of 22 transition metals missed by 0.4 eV per atom on average, and a compound carries its elements' errors in proportion.", "The formation energy leaves out zero-point energy, which matters with so much hydrogen.", "A label such as Rb1 counts that element's sites, in the structure's order.", "The formation energy is relative to bcc Rb, bcc W and H₂ molecules.", "Our list of phases has no other structure of this formula, so none was compared.", "Its gap is called direct or indirect in the zone of the magnetic cell, which is twice as large as the crystal's primitive cell and folds its bands.", "The magnetic orders were compared without spin–orbit coupling, which is strong on W, and can change which is lowest.", "r²SCAN can choose the wrong magnetic order, or give one to a crystal that really has none."], "caution": "Some of these results are doubtful; see the notes after them.", "values": {"formation_energy_eV_per_atom": -0.188, "energy_above_hull_meV_per_atom": 59, "cohesive_energy_eV_per_atom": 2.6, "band_gap_eV": 1.91, "gap_is_direct": true, "least_direct_gap_eV": 1.91, "density_g_per_cm3": 4.06, "volume_Å3_per_atom": 16.63, "magnetic_order": "antiferromagnetic", "kind_of_order_is_decided_in_this_method": true, "net_moment_μB_per_formula_unit": 0.0, "formation_energy_with_spin_orbit_eV_per_atom": -0.183, "band_gap_with_spin_orbit_eV": 1.89, "dimensions_of_bonding": 3, "is_polar": true, "nearest_neighbours_Å": {"W–H": 1.77, "Rb–H": 2.72}, "neighbours": {"Rb1": "7 H at 2.76 to 2.90 Å", "Rb2": "10 H at 2.72 to 3.26 Å", "W": "7 H at 1.77 to 1.86 Å [WH₇ pentagonal bipyramid]", "H1": "1 W at 1.81 Å and 5 Rb (1 at 2.76 and 4 at 3.26 Å)", "H2": "1 W at 1.86 Å and 5 Rb (1 at 2.81, 2 at 3.13 and 2 at 3.21 Å)", "H3 and H4": "1 W at 1.77 to 1.80 Å and 3 Rb at 2.72 to 2.95 Å"}, "shortest_distances_of_other_pairs_Å": {"Rb–Rb": 3.82, "Rb–W": 3.88}, "lowest_mixture_of_other_formulas": [{"formula": "Rb3WH8", "space_group": "I-42m", "share_of_atoms": 0.873, "formation_energy_eV_per_atom": -0.251, "structure_is_by_analogy": true}, {"formula": "RbH", "space_group": "Fm-3m", "share_of_atoms": 0.109, "formation_energy_eV_per_atom": -0.257, "structure_is_from": "the Materials Project"}, {"formula": "W", "share_of_atoms": 0.018}], "energy_above_that_mixture_meV_per_atom": 59}, "structure": {"cell": {"a": 8.974, "b": 9.329, "c": 8.738}, "sites": [["Rb", "4a", 0, 0, 0], ["Rb", "8b", 0.25, 0.25, 0.2327], ["W", "4a", 0, 0, 0.4771], ["H", "4a", 0, 0, 0.6846], ["H", "8c", 0, 0.1991, 0.4762], ["H", "8d", 0.1131, 0, 0.3107], ["H", "8d", 0.1923, 0, 0.5354]], "relaxed_in": "r²SCAN", "before_relaxation": {"source": "a calculated one from the Alexandria database", "space_group": "Fmm2", "cell": {"a": 8.939, "b": 9.31, "c": 8.739}, "sites": [["Rb", "4a", 0, 0, 0], ["Rb", "8b", 0.25, 0.25, 0.2341], ["W", "4a", 0, 0, 0.4792], ["H", "4a", 0, 0, 0.6874], ["H", "8c", 0, 0.2003, 0.4783], ["H", "8d", 0.1143, 0, 0.3117], ["H", "8d", 0.1939, 0, 0.5381]]}}, "notes_on_the_results": {"notes": ["The relaxed crystal is itself among the listed phases, one from Alexandria.", "Without a U, the gap in r²SCAN of a compound with moments on an open d shell can be several times too narrow."]}, "run_times": {"relaxation_and_ground_state": ["The learned potential PET-MAD, first guess at the structure, which DFT may not use (11 atoms): 10 s on 4 vCPUs (Intel Xeon).", "r²SCAN single point, 10 runs: from 10 s (11 atoms, 45 k-points, light settings) to 44 s (11 atoms, 6×6×6 k-mesh, spin-polarised) on 4 vCPUs (Intel Xeon), summing to 3.5 min.", "r²SCAN single point, 2 runs (22 atoms, spin-polarised): 10 s (32 k-points, light settings) and 22 s (108 k-points) on 16 vCPUs (Intel Xeon).", "r²SCAN relaxation (11 atoms, 4×4×4 k-mesh, spin-polarised, 6 steps): 9 s on 16 vCPUs (Intel Xeon).", "r²SCAN single point with band energies, 3 runs (22 atoms, spin-polarised): from 15 s (3×3×3 k-mesh, bands at 10 k-points) to 39 s (108 k-points, bands at 59 k-points) on 16 vCPUs (Intel Xeon), summing to 78 s.", "r²SCAN+SOC single point with band energies (22 atoms, 3×3×3 k-mesh, bands at 10 k-points): 27 s on 16 vCPUs (Intel Xeon).", "Together these used 54 vCPU-minutes."]}}